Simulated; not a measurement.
{"formula": "AlSnIrO6", "space_group": "P-31c", "property": "magnetic ground state among collinear orders", "method": {"name": "r²SCAN", "program": "dft", "known_error": "On insulators without a U in our tests, it told rightly whether a magnet has a net moment or is an antiferromagnet in 124 of 135, missed measured ordered moments by 0.4 μB on average, and gave an order to 9 of 22 that really have none. Its competing phases and elements may have used any of our builds. Put on one zero, their energies agreed within 0.13 meV per atom in nine of ten, but about one magnetic run in fifty ended in another state."}, "notes": ["The moments are spins alone, and a site's is that within a sphere whose radius is about 0.4 of its atom's shortest bond. That holds only a third to three quarters of a 4d or 5d ion's spin.", "The values with spin–orbit coupling rest on a further run, with no atom moved and the spins started along c. All the others leave it out.", "With spin–orbit coupling a gap in r²SCAN is usually too narrow, so it needn't be nearer the real one than the gap without.", "The magnetic orders were compared without spin–orbit coupling, which is strong on Ir, and can change which is lowest."], "caution": "Some of these results are doubtful; see the notes after them.", "structure": {"cell": {"a": 4.972, "c": 8.804}, "sites": [["Al", "2c", "1/3", "2/3", 0.25], ["Sn", "2b", 0, 0, 0], ["Ir", "2d", "2/3", "1/3", 0.25], ["O", "12i", 0.0107, 0.3532, 0.1328]], "relaxed_in": "r²SCAN", "starting_structure": "a calculated one from the Alexandria database"}, "values": {"magnetic_order": "antiferromagnetic", "kind_of_order_is_decided_in_this_method": true, "net_moment_μB_per_formula_unit": 0.0, "site_moments_μB": {"Ir": [0.74, -0.74], "O": [0.12, -0.12]}, "with_spin_orbit": {"sizes_of_spin_moments_μB": {"Ir": 0.64}}, "without_it_on_the_same_k_points": {"sizes_of_spin_moments_μB": {"Ir": 0.74}}, "list_of_orders": [{"order": "the ground state's order (spins opposed in none of the Ir–Ir pairs at 4.97 Å and all at 5.26 Å)", "energy_meV_per_magnetic_atom": -31}, {"order": "spins opposed in none of the Ir–Ir pairs at 4.97 Å and half at 5.26 Å", "energy_meV_per_magnetic_atom": -16.2}, {"order": "parallel spins", "energy_meV_per_magnetic_atom": 0}, {"order": "spins opposed in 2/3 of the Ir–Ir pairs at 4.97 Å and 2/3 at 5.26 Å", "energy_meV_per_magnetic_atom": 41}]}, "ground_state": {"method": "r²SCAN", "program": "dft", "energy_above_hull_meV_per_atom": 84}, "notes_on_the_results": {"notes": ["By their coarse meshes of k-points, the list's energies can be several meV off.", "Spins are parallel out to 4.97 Å, and opposed in all of the Ir–Ir pairs at 5.26 Å and in all at 7.23 Å. The spins form alternating (001) layers, 4.4 Å apart.", "This is the lowest state found from seven collinear starts. The list's distances and energies, per Ir, are from rougher runs with fewer k-points, on the structure relaxed from parallel spins. With the full k-points, and relaxed only where that promised a gain, this state lies 30 meV per Ir below parallel spins. Relaxing this order promised next to no gain, so its structure is the one to which the parallel start relaxed. The list leaves out further states, from +47 up.", "Without a U, the gap in r²SCAN of a compound with moments on an open d shell can be several times too narrow.", "By the formula's charges, its Ir has four 5d electrons, and in an octahedron spin–orbit coupling usually leaves such an ion with no moment (J = 0). So the real crystal may well have no moments on Ir, and no order of them. In our tests K₂OsBr₆ and Ba₂YIrO₆ kept their moments even with the coupling, though both are really non-magnetic (Warzanowski et al., doi:10.1103/PhysRevB.108.125120, 2023; and Hammerath et al., arXiv:1707.06027, 2017)."]}}